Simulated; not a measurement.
{"fragment": "Nb(cyclo[CCHCHCHCH])(CO)4", "formula": "NbC9H4O4", "face": "NbSi₂(10-12)", "about": "Part of a network of reactions for the thermal atomic layer deposition of NbSi2 on itself. The slab was cut from the crystal at rev-vdW-DF2's lattice (a = 4.810, c = 6.607 Å), and is 7.6 Å thick, with its lowest 52% of atoms held and Si outermost. In rev-vdW-DF2 it had the lowest surface energy, by only 1 to 3%, of 24 endings of 6 low-index faces that aren't polar, each in its smallest cell, at chemical potentials midway between those of the film's equilibria with its two neighbouring solids. In rev-vdW-DF2's tests of this slab with Cl, CO and an adatom, a finer k-mesh than the energies' moved an energy of adsorption by up to 0.006 eV (0.5%), a wider cell (where the site was the same) by 0.01 eV (1.0%), and more held layers by 0.03 eV (2.5%), where the percentages are of those energies' mean size.", "method": "Plane-wave PAW DFT. rev-vdW-DF2 made the structures and vibrations, from starts that learned potentials proposed, and r²SCAN+rVV10, optB88-vdW and RPBE are single points on those structures. optB88-vdW is close kin to rev-vdW-DF2, so their agreement shows little, and RPBE has no dispersion, so it binds large fragments too weakly. A star marks what is adsorbed. Each fragment is alone in its cell on a clean face, where a film that grows is crowded and rough. Energies are electronic, with no zero-point energy unless they say so. The slab is Nb36Si80, with its lowest 60 atoms held, in a cell of 2.05 nm² by 25 Å, with a dipole correction. Its k-mesh is 2×2 shifted for structures and 2×2 shifted for energies, which are extrapolated from a Gaussian smearing of 0.2 eV. Each energy had a search for lower electronic states. rev-vdW-DF2's also tested for a magnet, and the other methods have spin only where it found one. Free molecules and solids were relaxed in rev-vdW-DF2 too, in cells and meshes of their own, and each method has one cutoff for them and the slab. Atoms count as bonded within 1.22 times the sum of their covalent radii plus 0.1 Å, and hollows of different stacking aren't told apart. Wavenumbers are with the slab held still, so by the reduced mass the stretch of a bond to one of its atoms is too low, by up to about half where that atom is much the lighter.", "search": "The learned potential PET-MAD relaxed 112 starts, which were made by docking it at random sites. It then tried 96 changes to the lowest. Another learned potential relaxed 144 more starts. DFT relaxed 4 of the proposed structures.", "known_errors": ["Against 9 binding energies of H, O and small molecules on Ru, Rh and Ir, derived from measurements, the mean absolute error was 0.33 eV (29% of the mean size) in rev-vdW-DF2, 0.49 (43%) in r²SCAN+rVV10, 0.33 (29%) in optB88-vdW and 0.29 (25%) in RPBE. In rev-vdW-DF2, all of them were too strong. RPBE's error is mostly that of NH₃ and two alkanes, which it binds too weakly or not at all. In rev-vdW-DF2, 7 differences between them of over 0.2 eV (0.61 on average) were 25% off, and 100% had the right sign. So rev-vdW-DF2 missed our pass mark (0.2 eV and 25%, with differences under 50% off and 85% right in sign). Trends between faces are barely tested. No measured case had a halogen, a precursor or a large ligand, or was on Mo or a compound.", "In all 26 whole reactions that were checked against tabulated enthalpies (of metal halides, carbonyls and RuO₄), all four methods put the way from the gaseous precursor to the film too far uphill, by a mean 1.6 to 1.9 eV a molecule (47% to 57% of the mean size). Their spread doesn't show this error, and how it's shared among the steps is unknown.", "A random 75 early fragments were searched again, about three times as hard and from another seed. In rev-vdW-DF2 that found a state over 0.1 eV lower (3% of a mean formation energy) in 6 of them, by at most 0.8 eV. The larger ones among them had had about 50 to 65 starts on PET-MAD, where later ones have 112."], "first_starts_that_became_something_else_on_PET-MAD": {"Nb(cyclo[C(CO)CHCHCHCH])(CO)3*": 56, "Nb(cyclo[C(CO)CHCHCHCH])(CO)2* + CO*": 6, "Nb(cyclo[CCHCHCHCH])(CO)3* + CO*": 5, "Nb(cyclo[C(CO)CHCHCHCH])(OCC(O)CO)*": 2, "others": 12}, "formation_energy_eV": {"reaction": "Nb(solid) + 9 CH4(g) + 4 H2O(g) → Nb(cyclo[CCHCHCHCH])(CO)4* + 20 H2(g)", "rev-vdW-DF2": 11.5, "r²SCAN+rVV10": 13.2, "optB88-vdW": 11.07, "RPBE": 14.97, "range": "3.90 eV, 31% of their mean size (2.13 eV without RPBE)", "signs": "agree"}, "in_rev-vdW-DF2": {"bonded": "Nb to 2 Nb and 1 Si; C to 1 Si; C to 1 Nb and 1 Si; O to 2 Nb; C to 1 Nb and 2 Si; O to 1 Si", "bonds_to_the_slab_Å": {"Nb1–Si(s)": [2.81], "Nb1–Nb(s)": [3.11, 3.35], "C2–Si(s)": [1.88], "C11–Si(s)": [1.92], "C11–Nb(s)": [2.23], "O12–Nb(s)": [2.16, 2.21], "C17–Si(s)": [2.01, 2.33], "C17–Nb(s)": [2.24], "O18–Si(s)": [1.73]}, "own_bonds_Å": {"Nb1–C2": 2.45, "Nb1–C3": 2.48, "C2–C3": 1.45, "Nb1–C5": 2.47, "C3–C5": 1.41, "Nb1–C7": 2.42, "C5–C7": 1.42, "Nb1–C9": 2.4, "C2–C9": 1.44, "C7–C9": 1.42, "Nb1–C11": 2.41, "C11–O12": 1.35, "Nb1–C13": 2.08, "C13–O14": 1.15, "Nb1–C15": 2.1, "C15–O16": 1.15, "Nb1–C17": 2.15, "C17–O18": 1.36}, "bader_charge_e": -3.31, "bader_charges_e": {"Nb1": 1.59, "C2": -0.81, "C3": -0.16, "C5": -0.11, "C7": -0.13, "C9": -0.14, "C11": -0.48, "O12": -1.12, "C13": 0.88, "O14": -1.1, "C15": 0.84, "O16": -1.1, "C17": -0.46, "O18": -1.29}, "work_function_eV": {"clean": 4.98, "with_it": 4.45}, "d_band_centre_of_the_bonded_atoms_when_clean_eV": 0.61, "largest_move_of_a_slab_atom_Å": 0.98, "structure_Å": "Nb1 0.00 0.00 1.88; C2 -0.68 -2.34 1.64; C3 0.57 -2.37 2.35; H4 1.49 -2.85 2.01; C5 0.42 -1.72 3.60; H6 1.19 -1.60 4.35; C7 -0.93 -1.28 3.71; H8 -1.38 -0.80 4.57; C9 -1.61 -1.66 2.51; H10 -2.67 -1.52 2.31; C11 -1.84 0.59 0.45; O12 -1.92 1.91 0.17; C13 -1.21 1.44 2.77; O14 -1.86 2.26 3.25; C15 1.40 0.97 3.09; O16 2.13 1.58 3.74; C17 0.69 1.78 0.89; O18 0.83 3.10 1.20; Nb(s) -0.25 1.10 -1.02; Nb(s) 1.20 -1.76 -0.71; Si(s) 2.16 0.60 0.20; Si(s) -1.22 -3.06 -0.01; Si(s) -3.45 -0.33 -0.06; Nb(s) -3.20 2.26 -1.54; Si(s) 0.75 3.71 -0.41"}, "doubts": ["Some of these results are doubtful; see the notes after them."], "notes_on_the_results": {"doubts": ["It moves an atom of the slab by 0.98 Å, so it doesn't simply lie on the face as that was cut.", "In DFT 2 of its 4 starts didn't stay whole, and the lowest of those became Nb(cyclo[CCHCHCHCH])(CO)3* + CO*, so this minimum may be a high and short-lived one, whose energy is no guide to how strongly the face binds it."]}, "run_times": ["a search for a fragment's poses with the learned potential PET-MAD (134 atoms): 2,162 s on 16 vCPUs (Intel Xeon).", "relaxations with a learned potential, and not DFT (134 atoms): 43 s on one shared H100.", "rev-vdW-DF2 relaxation of a slab, 5 runs (116 to 134 atoms): 73 to 1,462 s each on 16 vCPUs (AMD EPYC, Intel Xeon).", "rev-vdW-DF2 single point on a slab, with a search for lower electronic states, 3 runs (116 to 134 atoms): 48 to 362 s each on 16 vCPUs (AMD EPYC).", "r²SCAN+rVV10 single point on a slab, with a search for lower electronic states, 2 runs (116 to 134 atoms): 156 to 446 s each on 16 vCPUs (AMD EPYC, Intel Xeon).", "optB88-vdW single point on a slab, with a search for lower electronic states, 2 runs (116 to 134 atoms): 54 to 67 s each on 16 vCPUs (AMD EPYC).", "RPBE single point on a slab, with a search for lower electronic states, 2 runs (116 to 134 atoms): 42 to 50 s each on 16 vCPUs (AMD EPYC).", "rev-vdW-DF2 force constants of an adsorbate by finite differences in the DFT code, 3 runs (134 atoms): 917 to 3,943 s each on 16 vCPUs (AMD EPYC, Intel Xeon)."]}